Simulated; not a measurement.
{"formula": "Ti4TaBi2", "space_group": "I4/mcm", "property": "magnetic ground state among collinear orders", "method": {"name": "r²SCAN", "program": "dft", "known_error": "On metals with no moment on V to Ni or in an f shell in our tests, it told rightly whether a magnet has a net moment or is an antiferromagnet in 4 of 7, gave moments to 7 of 18 that have no magnetic order, and made weak magnets' moments several times too large. Its competing phases and elements may have used any of our builds. Put on one zero, their energies agreed within 0.13 meV per atom in nine of ten, but about one magnetic run in fifty ended in another state."}, "notes": ["The moments are spins alone, and a site's is that within a sphere whose radius is about 0.4 of its atom's shortest bond.", "The values with spin–orbit coupling rest on a further run, with no atom moved and the spins started along c. All the others leave it out.", "r²SCAN can give a metal moments that are too large, or that the real one lacks, and can choose the wrong order."], "caution": "Some of these results are doubtful; see the notes after them.", "values": {"magnetic_order": "ferrimagnetic", "kind_of_order_is_decided_in_this_method": false, "net_moment_μB_per_formula_unit": 0.56, "magnetisation_T": 0.044, "site_moments_μB": {"Ti": [0.53, -0.33]}, "spin_polarisation_at_fermi_level_percent": -11, "with_spin_orbit": {"sizes_of_spin_moments_μB": {"Ti": {"from": 0.34, "to": 0.49}}, "net_spin_moment_μB_per_formula_unit": 0.42}, "without_it_on_the_same_k_points": {"sizes_of_spin_moments_μB": {"Ti": {"from": 0.32, "to": 0.53}}, "net_spin_moment_μB_per_formula_unit": 0.56}, "list_of_orders": [{"order": "the ground state's order (spins opposed in none of the Ti–Ti pairs at 3.09 Å, none at 3.20 Å, all at 3.23 Å and all at 3.39 Å)", "energy_meV_per_magnetic_atom": -2.9}, {"order": "spins opposed in none of the Ti–Ti pairs at 3.09 Å, all at 3.20 Å, none at 3.23 Å and all at 3.39 Å", "energy_meV_per_magnetic_atom": -1.2}, {"order": "parallel spins", "energy_meV_per_magnetic_atom": 0}, {"order": "spins opposed in all of the Ti–Ti pairs at 3.09 Å, none at 3.20 Å, all at 3.23 Å and all at 3.39 Å (0.3 μB on Ti)", "energy_meV_per_magnetic_atom": 4.9}]}, "structure": {"cell": {"a": 10.658, "c": 5.271}, "sites": [["Ti", "16k", 0.088, 0.2073, 0], ["Ta", "4a", 0, 0, 0.25], ["Bi", "8h", 0.1403, 0.6403, 0]], "relaxed_in": "r²SCAN", "starting_structure": "a calculated one from the Open Quantum Materials Database"}, "ground_state": {"method": "r²SCAN", "program": "dft", "energy_above_hull_meV_per_atom": 137}, "notes_on_the_results": {"notes": ["By their coarse meshes of k-points, the list's energies can be several meV off.", "The polarisation is averaged over about 0.1 eV, and is negative since it favours the minority spin.", "The magnetic order is undecided, since the lowest states are too close to rank with confidence. One of them has opposed spins and no net moment, and the values are for another. Spins are parallel out to 3.19 Å, and opposed in all of the Ti–Ti pairs at 3.24 Å and in all at 3.39 Å.", "This is the lowest state found from 32 collinear starts. The list's distances and energies, per Ti, are from rougher runs with fewer k-points, on the structure relaxed from parallel spins. With the two compared states relaxed and with the full k-points, this state lies 4.5 meV per Ti below parallel spins. The list leaves out further states, from +5.6 up.", "In its magnetic order, a distortion strains the crystal by up to 0.4% and shifts atoms by up to 0.02 Å, which is averaged out in the structure that is given."]}}